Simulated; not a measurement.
{"formula": "SrCuTeF", "space_group": "P4/nmm", "property": "point defect", "of": {"defect": "interstitial F"}, "method": {"name": "HSE06 supercell at one k-point, with the atoms held where r²SCAN left them after a search in PBEsol, and corrected for its size", "program": "VASP 6.6.1, with our DFT code for the band gap and the permittivities, and pydefect 0.10.1 for the correction", "known_error": "This sort of defect wasn't checked systematically, but donors' levels deeper than 0.1 eV were 0.3 eV from measured ones on average, and anion vacancies' 0.5 eV."}, "notes": ["Charges from +1 to −1 were calculated, in a supercell of 48 atoms whose images lie 9.5 Å apart. There, at one mean-value k-point, away from Γ, VASP relaxed eight defect structures with PBEsol, and then, with r²SCAN, the best at each charge that the defect held. A relaxation stops, often at its first step in the second functional, once it is predicted to gain under 4 meV more in the first or 8 meV in the second, and that gain is counted. One that runs out of steps may have up to 50 meV left. The size correction (after Kumagai and Oba) uses a static permittivity of 12.1 to 13.1 by axis.", "Each charge's spin was chosen at a k-point that splits degenerate levels, and in PBEsol unless another came close there, so a higher one may be the true one. Only its likeliest places were calculated, so a lower one may have been missed. Only the nearest neighbours are listed, so longer bonds may be left out.", "The remaining notes are on the crystal's structure and ground state.", "r²SCAN puts Cu's and Ag's filled d levels too high, so such a compound's gap is typically 0.6 to 1.1 eV too narrow, and can close.", "With spin–orbit coupling a gap in r²SCAN is usually too narrow, so it needn't be nearer the real one than the gap without."], "caution": "Some of these results are doubtful; see the notes after them.", "values": {"host_band_gap_eV": 2.54, "stable_charges": [0, -1], "transition_levels": [{"charges": "0/-1", "above_valence_band_eV": null, "below_conduction_band_eV": null}]}, "structure": {"origin_choice": 2, "cell": {"a": 4.24, "c": 9.206}, "sites": [["Sr", "2c", 0.25, 0.25, 0.3542], ["Cu", "2a", 0.75, 0.25, 0], ["Te", "2c", 0.25, 0.25, 0.8262], ["F", "2b", 0.75, 0.25, 0.5]], "relaxed_in": "r²SCAN", "starting_structure": "a calculated one from the Materials Project"}, "ground_state": {"method": "r²SCAN", "program": "our DFT code", "energy_above_hull_meV_per_atom": 11, "magnetic_order": "none"}, "notes_on_the_results": {"notes": ["VASP then ran HSE06 on two of the defect's structures and on the perfect cell, with the atoms held. Those are the states that were stable in r²SCAN or might become so, and the hybrid hasn't tested any other charge. The valence-band top is the perfect cell's highest level, moved by r²SCAN's step from its k-point to the true top, and the gap of 2.5 eV is HSE06's by our DFT code. These values leave out spin–orbit coupling, which narrows the ground state's gap by 0.15 eV.", "A carrier is widely spread in the hybrid. In so small a cell its exchange with itself and the size correction then make its level too deep, so that isn't settled. In our tests such acceptors came out 0.15 to 0.35 eV deeper than measured.", "As the Fermi level rises through the gap, the defect's charge goes from 0 to −1. (0/−1) isn't settled, and came out 0.46 eV above the valence-band top and 2.09 eV below the conduction-band bottom. No positive state was found to be stable in the gap.", "Counting from the valence-band top, the study from r²SCAN's energies, in the same gap, has (0/−1) shallow, about 0.082 eV from the valence-band top by a hydrogen-like model.", "At a charge of −1, it has 2 Sr at 2.28 Å, 1 Cu at 2.52 Å, 1 F at 2.58 Å and 1 Te at 2.77 Å, and 2 Cu atoms have moved 0.6 to 0.8 Å off their sites. At a charge of 0, with one unpaired electron, it has 2 Sr at 2.34 Å, 1 Cu at 2.36 Å, 1 F at 2.67 Å and 2 Te at 2.73 to 2.80 Å, and 2 Cu atoms have moved 0.5 to 0.7 Å off their sites.", "At a charge of 0 a carrier has a wide orbital, which in so small a cell gains up to 0.13 eV too much by exchange with itself, so it may be bound that much less.", "HSE06 often makes so wide a gap too narrow, by a few tenths of an eV or, in the widest, by over 2 eV, so levels may lie further from one edge or both than is given, and one just inside the true gap may be missed."]}, "run_times": {"this_property": ["Our DFT code, r²SCAN single point (8 atoms, 64 k-points): 6 s on 4 vCPUs (AMD EPYC).", "Our DFT code, HSE06 single point (8 atoms, 64 k-points): 17 s on 16 vCPUs (AMD EPYC).", "Our DFT code, r²SCAN single point with band energies (8 atoms, 128 k-points, bands at 4 k-points): 9 s on 4 vCPUs (AMD EPYC).", "Our DFT code, r²SCAN DFPT Γ-point phonons, permittivity and Born charges with their ground state (8 atoms, 100 k-points, further k-points of its own for the field's response): 28 s on 16 vCPUs (AMD EPYC).", "pydefect, finite-size charge corrections, 9 runs: 2 to 3 s each on 4 vCPUs (AMD EPYC), summing to 24 s.", "Its runs, timed or not, include those on the perfect crystal, and the semilocal search for the defect's structures."]}}